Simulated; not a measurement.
{"fragment": "SiH3SiH2", "formula": "Si2H5", "covered_by": "Me-amd*, 4 in the cell, or 2.5 a nm²", "abbreviations": {"Me-amd": "N,N'-dimethylacetamidinate, C4H9N2"}, "face": "Ir(111)", "about": "Part of a network of reactions for the thermal atomic layer deposition of Ir on itself. The slab was cut from the crystal at rev-vdW-DF2's lattice (a = 3.859 Å), and is 11.1 Å thick, with its lowest 67% of atoms held. In rev-vdW-DF2's tests of this slab with Cl, CO and an adatom, a finer k-mesh than the energies' moved an energy of adsorption by up to 0.02 eV (1.0%), a wider cell (where the site was the same) by 0.05 eV (2.3%), and more held layers by 0.06 eV (2.9%), where the percentages are of those energies' mean size.", "method": "Plane-wave PAW DFT in our DFT code. rev-vdW-DF2 made the structures and vibrations, from starts that learned potentials proposed, and r²SCAN+rVV10, optB88-vdW and RPBE are single points on those structures. optB88-vdW is close kin to rev-vdW-DF2, so their agreement shows little. RPBE has no dispersion, so it binds large fragments too weakly, to the slab and to each other. A star marks what is adsorbed. Energies are electronic, with no zero-point energy unless they say so. PET-MAD ran with D3 dispersion. The slab is Ir150, with its lowest 100 atoms held, in a cell of 1.61 nm² by 30 Å, with a dipole correction. Its k-mesh is 2×2 shifted for structures and 3×3 shifted for energies, which are extrapolated from a Gaussian smearing of 0.2 eV. Each energy had a search for lower electronic states. rev-vdW-DF2's also tested for a magnet, and the other methods have spin only where it found one. In a bond or a structure the slab's atoms are marked (s) and the layer's (l), and z is from the slab's highest atom under the layer alone. Atoms count as bonded within 1.22 times the sum of their covalent radii plus 0.1 Å, and hollows of different stacking aren't told apart. Wavenumbers are with the slab held still, so by the reduced mass the stretch of a bond to one of its atoms is too low, by up to about half where that atom is much the lighter. The layer is held still too, so the stretch of a heavy atom's bond to one of its light atoms can be several times too low. The layer's copies are spectators, and whatever the equation names is added to them. Every structure has that same count, which stay whole on the slab but are arranged anew, and its energy is taken against the layer alone, as its own search arranged it, which needn't be the lowest way. What is added can squeeze the spectators into the rest of a small cell, which can cost more than on a wide face at this coverage. Only a metal atom that is added, bare or in a complex, may bond to spectators, and not if one of its ligands is their like. Any other bond to one counts as another species, and so as another step. Whether such a layer would form, or last at a process's temperature, isn't tested here.", "the_layer_alone_in_rev-vdW-DF2": {"copies_by_their_bonds": {"N to 1 Ir (×2)": 4}}, "known_errors": ["Against 9 binding energies of H, O and small molecules on Ru, Rh and Ir, derived from measurements, the mean absolute error was 0.33 eV (29% of the mean size) in rev-vdW-DF2, 0.49 (43%) in r²SCAN+rVV10, 0.33 (29%) in optB88-vdW and 0.29 (25%) in RPBE. In rev-vdW-DF2, all of them were too strong. RPBE's error is mostly that of NH₃ and two alkanes, which it binds too weakly or not at all. In rev-vdW-DF2, 7 differences between them of over 0.2 eV (0.61 on average) were 25% off, and 100% had the right sign. So rev-vdW-DF2 missed our pass mark (0.2 eV and 25%, with differences under 50% off and 85% right in sign). Trends between faces are barely tested. No measured case had a halogen, a precursor or a large ligand, or was on Mo or a compound.", "That check is of clean faces. Among spectators only two values were checked, water's binding among O on Ru and CO's barrier to burning among O on Rh (with 0.44 of a layer, against the measured 0.5), and the mean absolute error was 0.18 eV (20% of the mean size) in rev-vdW-DF2, 0.33 (37%) in r²SCAN+rVV10, 0.18 (21%) in optB88-vdW and 0.27 (30%) in RPBE. These are too few for a pass.", "A lower arrangement may exist. A fragment that is no step's reactant has seldom had such a start.", "Of 161 random states and tops on covered faces, a search twice as long from another seed found one lower by over 0.1 eV for 29 (18%), by 1.12 eV at most, and only a higher one for 25. It found one for 1 of the 2 that had none.", "In 14 random cases with no spin in the narrower cells, VASP's r²SCAN+rVV10 gave the saddles' heights over their two ends within 0.008 eV of this program's on average (1.0% of their mean size), and 0.04 eV at worst."], "search": "The learned potential PET-MAD relaxed 56 starts, and then 64 changes to the lowest. Some were set aside, as it broke up (35 starts). Another learned potential relaxed the lowest again. DFT relaxed 4 of the proposed structures.", "reaction": "2 SiH4(g) → SiH3SiH2* + 1.5 H2(g)", "its_energy_eV": {"covered": {"rev-vdW-DF2": -1.98, "r²SCAN+rVV10": -2.26, "optB88-vdW": -1.91, "RPBE": -0.77, "range": "1.49 eV, 86% of their mean size (0.35 eV without RPBE)", "signs": "agree"}}, "in_rev-vdW-DF2": {"bonded": "Si to 2 Ir; H to 1 Ir", "bonds_to_the_slab_Å": {"Si1–Ir(s)": [2.33, 2.4], "H2–Ir(s)": [1.63]}, "own_bonds_Å": {"Si1–H3": 1.51, "Si1–Si4": 2.36, "Si4–H5": 1.5, "Si4–H6": 1.49, "Si4–H7": 1.51}, "bader_charge_e": 0.58, "bader_charges_e": {"Si1": 1.55, "H2": -0.15, "H3": -0.65, "Si4": 1.8, "H5": -0.65, "H6": -0.65, "H7": -0.67}, "work_function_eV": {"the_layer_alone": 3.1, "with_it": 3.29}, "wavenumbers_cm-1": "52 82 106 116 241 279 416 452 459 469 632 673 699 833 906 912 1973 2055 2068 2116 2163", "to_the_nearest_spectators_Å": ["H3–H(l) 2.15", "H2–N(l) 2.41", "H6–H(l) 2.87"], "structure_Å": "Si1 0.00 0.00 1.88; H2 -0.62 -1.79 1.57; H3 -1.20 0.38 2.71; Si4 1.43 -0.72 3.61; H5 1.56 -2.21 3.71; H6 2.81 -0.13 3.56; H7 0.83 -0.27 4.91; Ir(s) -0.65 -1.34 0.00; Ir(s) 0.73 1.11 -0.04; H(l) -1.07 2.33 3.60; N(l) -2.18 -3.56 2.05; H(l) 3.81 2.56 3.67"}, "notes": ["On the clean face it relaxed to 2 SiH* + 3 H*.", "Some of the clean face's values are from a cell of another width."], "run_times": ["a search for a fragment's layers with the learned potential PET-MAD (270 atoms): 10,262 s on 16 vCPUs (AMD EPYC).", "anneals by molecular dynamics, and relaxations with a learned potential, and not DFT (210 atoms): 48 s on one shared H100.", "relaxations with a learned potential, and not DFT, 2 runs (210 to 217 atoms): 1 s each on one shared H100.", "rev-vdW-DF2 relaxation of a slab in our DFT code, 8 runs (210 to 217 atoms): 426 to 1,334 s each on 16 vCPUs (AMD EPYC, Intel Xeon).", "rev-vdW-DF2 single point on a slab in our DFT code, with a search for lower electronic states, 2 runs (210 to 217 atoms): 906 to 1,086 s each on 32 vCPUs (AMD EPYC, Intel Xeon).", "a search for a fragment's poses with the learned potential PET-MAD (157 atoms): 295 s on 16 vCPUs (Intel Xeon).", "a search for a fragment's poses among spectators with the learned potential PET-MAD (217 atoms): 1,740 s on 16 vCPUs (Intel Xeon).", "r²SCAN+rVV10 single point on a slab in our DFT code, with a search for lower electronic states, 2 runs (210 to 217 atoms): 452 to 612 s each on 32 vCPUs (AMD EPYC, Intel Xeon).", "optB88-vdW single point on a slab in our DFT code, with a search for lower electronic states, 2 runs (210 to 217 atoms): 125 to 194 s each on 32 vCPUs (AMD EPYC, Intel Xeon).", "RPBE single point on a slab in our DFT code, with a search for lower electronic states, 2 runs (210 to 217 atoms): 122 to 217 s each on 32 vCPUs (AMD EPYC, Intel Xeon).", "rev-vdW-DF2 single point on a slab in our DFT code, with a search for lower electronic states (210 atoms): 254 s on 16 vCPUs (Intel Xeon).", "rev-vdW-DF2 force constants of an adsorbate by finite differences in our DFT code, 2 runs (217 atoms): 946 to 1,897 s each on 16 vCPUs (AMD EPYC, Intel Xeon)."]}